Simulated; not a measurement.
{"formula": "Sr2Pt4Ga3Sn", "space_group": "P-4m2", "property": "orbital make-up of the electronic states", "method": {"name": "r²SCAN, with Löwdin's projections of the states", "program": "our DFT code", "known_error": "In our tests on 61 crystals, our DFT code and VASP agreed within 0.05 eV on a centre and 1 point on a share nine times in ten, but another choice of orbitals often changes a share by 10 to 60% of itself, and typically moves a centre by 0.1 eV, or by 0.3 for an early metal's d and 0.7 for a metal's p."}, "notes": ["Our DFT code projects the states on free atoms' orbitals, made orthogonal by Löwdin's method, and our own script averages over energy, so counts and shares are approximate.", "A shell's centre is the mean energy of the middle 80% of its filled states, over all its element's atoms, and its marks are the means around their 10% and 90% points. Its count includes its share of the bonds, so a formally empty shell has one too.", "Energies are from the Fermi level, and states are counted down to −12 eV, or −17 for Ga 4s, Ga 4p, Sn 5s and Sn 5p. A shell may have gaps between its marks, so its centre is a mean and needn't be a level. Weight in a distant band can pull a mark far out, and the centre too.", "Densities of states are of both spins, and are converged to about 5%, except beside narrow peaks and in dips. Those at the Fermi level are averaged over about 0.1 eV, so beside a steep edge they take in its tail.", "The rest of the states lies in shells that aren't named, such as most elements' outer s, or in no orbital, as between the atoms. Most metals' empty p shells aren't projected on, so their neighbours' counts and shares take in part of that weight.", "The empty d shell of Sr is projected on for the shares, and not for the counts.", "The d shell of Sr is wide enough to take in part of the neighbours' states, so its weight at the Fermi level can be too high.", "These states are calculated without spin–orbit coupling, which would split Pt 5d and Sn 5p."], "values": {"filled_shells": {"Pt 5d": {"electrons_per_atom": 9.1, "centre_eV": -3.44, "lower_mark_eV": -5.0, "upper_mark_eV": -2.0}, "Ga 4s": {"electrons_per_atom": 1.3, "centre_eV": -6.68, "lower_mark_eV": -8.9, "upper_mark_eV": -1.5}, "Ga 4p": {"electrons_per_atom": 2.3, "centre_eV": -3.33, "lower_mark_eV": -6.3, "upper_mark_eV": -0.5}, "Sn 5s": {"electrons_per_atom": 1.4, "centre_eV": -7.79, "lower_mark_eV": -10.0, "upper_mark_eV": -1.9}, "Sn 5p": {"electrons_per_atom": 2.8, "centre_eV": -3.48, "lower_mark_eV": -6.9, "upper_mark_eV": -0.4}}, "states_at_the_fermi_level_per_eV_per_atom": 0.45, "mean_states_per_eV_per_atom_in_ranges_from_the_fermi_level": {"−1.5 to 0 eV": 0.4, "−0.3 to 0 eV": 0.49, "0 to 0.3 eV": 0.41, "0 to 1.5 eV": 0.4}, "shares_at_the_fermi_level_percent": {"Pt 5d": 28, "Ga 4p": 26, "Sr 4d": 16, "Sn 5p": 13, "Ga 4s": 6, "Sn 5s": 1, "the rest": 10}, "states_at_the_fermi_level_per_eV_per_atom_of_its_element": {"Sr 4d": 0.37, "Pt 5d": 0.32, "Ga 4s": 0.083, "Ga 4p": 0.39, "Sn 5s": 0.037, "Sn 5p": 0.57}}, "structure": {"cell": {"a": 4.48, "c": 10.264}, "sites": [["Sr", "2g", 0, 0.5, 0.2389], ["Pt", "1a", 0, 0, 0], ["Pt", "1b", 0.5, 0.5, 0], ["Pt", "2g", 0, 0.5, 0.6376], ["Ga", "1c", 0.5, 0.5, 0.5], ["Ga", "2g", 0, 0.5, 0.882], ["Sn", "1d", 0, 0, 0.5]], "relaxed_in": "r²SCAN", "starting_structure": "a calculated one from the Alexandria database"}, "ground_state": {"method": "r²SCAN", "program": "our DFT code", "energy_above_hull_meV_per_atom": 11, "magnetic_order": "none"}, "notes_on_the_results": {"notes": ["Within 1.5 eV of the Fermi level the density of states, per eV and atom and averaged over about 0.1 eV, is highest (0.50) at −0.30 eV. Within 1.5 eV of the Fermi level it is lowest (0.28) at −1.20 eV."]}, "run_times": {"this_property": ["Our DFT code, r²SCAN single point with density of states, 2 runs (10 atoms, 256 k-points, 1,575-point k-mesh for the density of states): 34 to 40 s each on 16 vCPUs (AMD EPYC).", "Of these, the runs added for the analysis of the shells (methods run: r²SCAN) used 11 vCPU-minutes.", "Of these, the runs added for the analysis of the Fermi level (methods run: r²SCAN) used 9.1 vCPU-minutes.", "A calculation may also rest on runs that weren't added for it."]}}